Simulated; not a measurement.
{"step": "HfCp2Cl2* → HfCp2Cl* + Cl*", "abbreviations": {"Cp": "cyclopentadienyl, C5H5"}, "face": "HfN(100)", "about": "Part of a network of reactions for the thermal atomic layer deposition of HfN on itself. The slab was cut from the crystal at rev-vdW-DF2's lattice (a = 4.529 Å), and is 6.9 Å thick, with its lowest 50% of atoms held and Hf and N outermost. In rev-vdW-DF2 it had the lowest surface energy of 6 endings with the film's own formula, of 6 low-index faces that aren't polar, each in its smallest cell. In rev-vdW-DF2's tests of this slab with Cl, CO and an adatom, a finer k-mesh than the energies' moved an energy of adsorption by up to 0.02 eV (1.1%), a wider cell (where the site was the same) by 0.01 eV (0.6%), and more held layers by 0.07 eV (3.0%), where the percentages are of those energies' mean size. Its low work function can bring the program's warning of density in the vacuum, but 7.5 Å more vacuum moved the energies of NH₃, NH₂ and Br by at most 0.001 eV (0.1% of their binding). Vibrations are taken on a rigid slab, so by the reduced mass the stretch of a bond to one of its N, other than H's, can be a quarter or more too low.", "method": "Plane-wave PAW DFT in our DFT code. rev-vdW-DF2 made the structures and vibrations, from starts that learned potentials proposed, and r²SCAN+rVV10, optB88-vdW and RPBE are single points on those structures. optB88-vdW is close kin to rev-vdW-DF2, so their agreement shows little, and RPBE has no dispersion, so it binds large fragments too weakly. A star marks what is adsorbed. Each fragment is alone in its cell on a clean face, where a film that grows is crowded and rough. Energies are electronic, with no zero-point energy unless they say so. The slab is Hf60N60, with its lowest 60 atoms held, in a cell of 1.54 nm² by 27.5 Å, with a dipole correction. Its k-mesh is 2×2 shifted for structures and 3×3 shifted for energies, which are extrapolated from a Gaussian smearing of 0.2 eV. Each energy had a search for lower electronic states. rev-vdW-DF2's also tested for a magnet, and the other methods have spin only where it found one. Wavenumbers are with the slab held still, so by the reduced mass the stretch of a bond to one of its atoms is too low, by up to about half where that atom is much the lighter. Reactants and products are each at their lowest found, and apart, from runs that aren't among those timed here. For a metal complex that any cycle doses, a whole silane, H2, O2, O3 and N2O, that is only among the forms in which it lands from the gas. Free molecules and solids were relaxed in rev-vdW-DF2 too, in cells and meshes of their own, and each method has one cutoff for them and the slab. Atoms count as bonded within 1.22 times the sum of their covalent radii plus 0.1 Å, and hollows of different stacking aren't told apart.", "search": "The learned potential PET-MAD began 18 scans and 40 guesses with the bonds half made, and refined the lowest, which it also tried at 24 other places. Another learned potential climbed from 32 copies of the lowest tops. DFT tried 3 of the lowest paths, and a lower one may exist. Moves between sites and conformers are taken to be faster than the step. One calculator jumped between all these structures, which is the likely cause of any warning on its trajectory's energy.", "known_errors": ["Against 15 barriers of small molecules on Ru, Rh, Ir and NiAl, derived from measurements (three are those of functionals that match molecular beams, one of them RPBE), the mean absolute error was 0.41 eV (46% of the mean size) in rev-vdW-DF2, 0.50 (55%) in r²SCAN+rVV10, 0.35 (39%) in optB88-vdW and 0.16 (18%) in RPBE. On average rev-vdW-DF2 put the 7 from the gas 0.56 eV (77%) too low, the 5 splittings on the surface 0.29 eV (31%) too low and the 3 recombinations 0.28 eV (22%) too high. In rev-vdW-DF2, 29 differences between them of over 0.2 eV (0.87 on average) were 58% off, and 86% had the right sign. So rev-vdW-DF2 missed our pass mark (0.2 eV and 25%, with differences under 50% off and 85% right in sign). RPBE met it. Trends between faces are barely tested. No measured case had a halogen, a precursor or a large ligand, or was on Mo or a silicide.", "In all 26 whole reactions that were checked against tabulated enthalpies (of metal halides, carbonyls and RuO₄), all four methods put the way from the gaseous precursor to the film too far uphill, by a mean 1.6 to 1.9 eV a molecule (47% to 57% of the mean size). Their spread doesn't show this error, and how it's shared among the steps is unknown.", "A random 162 steps were searched again on PET-MAD alone, about three times as hard and from another seed. In rev-vdW-DF2 its top was over 0.1 eV lower (about 14% of a typical barrier) in 24, and that much higher in 11. Only 10 of the lower ones were converged saddles that lead to the products, and those were at most 0.5 eV lower.", "As a test of the program alone, VASP made r²SCAN+rVV10 single points on the same structures for 1099 steps of smaller fragments without spin. Its barriers differed from our DFT code's by a mean 0.004 eV (0.6% of their mean size), and by at most 0.03."], "outcome": "The top is a saddle that was converged on DFT's forces, with a negative curvature along its mode. DFT relaxations from its two sides gave the structures before and after it. Those could stop at 0.05 eV/Å, so either may be a shelf and no true minimum.", "top_above_the_reactants_eV": {"rev-vdW-DF2": 0.63, "r²SCAN+rVV10": 0.57, "optB88-vdW": 0.61, "RPBE": 0.79, "range": "0.22 eV, 34% of their mean size (0.06 eV without RPBE)"}, "top_above_the_free_molecule_eV": {"rev-vdW-DF2": -1.13, "r²SCAN+rVV10": -1.69, "optB88-vdW": -1.38, "RPBE": 0.19, "range": "1.88 eV, 171% of their mean size (0.56 eV without RPBE)", "signs": "differ, but only by RPBE's"}, "reaction_energy_eV": {"rev-vdW-DF2": -1.07, "r²SCAN+rVV10": -1.3, "optB88-vdW": -1.09, "RPBE": -0.01, "range": "1.29 eV, 149% of their mean size (0.23 eV without RPBE)", "signs": "too near zero to tell"}, "rates": {"about": "By transition-state theory, at kT/h over the highest in free energy of the top and the two sides, with no tunnelling, diffusion or count of equivalent paths. Where two fragments meet, a constant is per site, and is to be multiplied by both coverages. The adsorbate's atoms vibrate harmonically on a rigid slab, with imaginary modes and those under 50 cm⁻¹ raised to that, which understates the entropy of what is loosely bound.", "°C": [200, 300, 400], "forward": {"rev-vdW-DF2_zero_point_change_to_the_top_eV": -0.07, "rev-vdW-DF2_prefactor_over_the_top_at_300_°C_per_s": "1.3e+12", "log10_rate_constant_per_s": {"rev-vdW-DF2": [6.1, 7.2, 7.9], "r²SCAN+rVV10": [6.7, 7.7, 8.3], "optB88-vdW": [6.2, 7.3, 8.0], "RPBE": [4.3, 5.7, 6.7], "range": [2.4, 2.0, 1.6], "range_without_RPBE": [0.6, 0.5, 0.4]}}, "backward": {"rev-vdW-DF2_zero_point_change_to_the_top_eV": 0.09, "rev-vdW-DF2_prefactor_over_the_top_at_300_°C_per_s": "5.5e+12", "log10_rate_constant_per_s": {"rev-vdW-DF2": [-6.2, -2.9, -0.6], "r²SCAN+rVV10": [-8.1, -4.5, -1.9], "optB88-vdW": [-6.4, -3.0, -0.7], "RPBE": [3.2, 4.9, 6.0], "range": [11.3, 9.4, 7.9], "range_without_RPBE": [1.9, 1.6, 1.3]}}, "from_the_gas": {"about": "Of an ideal gas that is trapped at every collision, and then either leaves or takes this step, on 15 sites a nm².", "collisions_per_site_and_s_at_10_Pa": [4100.0, 3800.0, 3500.0], "log10_chance_per_collision": {"rev-vdW-DF2": [0.0, 0.0, 0.0], "r²SCAN+rVV10": [0.0, 0.0, 0.0], "optB88-vdW": [0.0, 0.0, 0.0], "RPBE": [-7.0, -6.6, -6.3], "range": [7.0, 6.6, 6.3], "range_without_RPBE": [0.0, 0.0, 0.0]}}}, "in_rev-vdW-DF2": {"apart": {"HfCp2Cl2*": "Cl to 1 Hf (×2)", "HfCp2Cl*": "Hf to 4 Hf and 1 N; C to 1 Hf (×3); Cl to 1 Hf", "Cl*": "Cl to 1 Hf"}, "along_the_path": {"before": {"eV_against_the_top_on_the_structures_mesh": -0.57, "parting_Hf1–Cl23_Å": 2.63, "bonded": "C to 1 Hf; H to 1 Hf; Cl to 1 Hf (×2)"}, "top": {"eV_against_the_top_on_the_structures_mesh": 0.0, "parting_Hf1–Cl23_Å": 4.89, "bonded": "C to 1 Hf; Cl to 1 Hf; Cl to 2 Hf"}, "after": {"eV_against_the_top_on_the_structures_mesh": -0.2, "parting_Hf1–Cl23_Å": 6.12, "bonded": "C to 1 Hf; Cl to 1 Hf (×2)"}}, "at_the_top": {"bonds_to_the_slab_Å": {"C16–Hf(s)": [2.42], "Cl22–Hf(s)": [2.76], "Cl23–Hf(s)": [2.72, 2.88]}, "own_bonds_Å": {"Hf1–C2": 2.44, "Hf1–C4": 2.41, "C2–C4": 1.43, "Hf1–C6": 2.43, "C4–C6": 1.43, "Hf1–C8": 2.52, "C6–C8": 1.43, "Hf1–C10": 2.52, "C2–C10": 1.43, "C8–C10": 1.41, "Hf1–C12": 2.55, "Hf1–C14": 2.32, "C12–C14": 1.43, "Hf1–C16": 2.29, "C14–C16": 1.51, "Hf1–C18": 2.25, "C16–C18": 1.52, "Hf1–C20": 2.52, "C12–C20": 1.4, "C18–C20": 1.44, "Hf1–Cl22": 2.54}, "bader_charge_e": -1.44, "bader_charges_e": {"Hf1": 1.77, "C2": -0.18, "C4": -0.17, "C6": -0.18, "C8": -0.13, "C10": -0.14, "C12": -0.11, "C14": -0.26, "C16": -0.43, "C18": -0.29, "C20": -0.12, "Cl22": -0.73, "Cl23": -0.75}, "work_function_eV": {"clean": 2.87, "with_it": 3.16}, "d_band_centre_of_the_bonded_atoms_when_clean_eV": 1.44, "largest_move_of_a_slab_atom_Å": 0.16, "wavenumbers_cm-1": "28 30 35 53 61 66 75 86 92 119 153 164 181 203 237 251 278 294 302 329 368 545 569 597 599 672 693 751 758 769 793 805 808 824 832 834 852 883 889 941 983 994 1000 1026 1047 1049 1056 1071 1106 1170 1202 1245 1277 1337 1355 1375 1415 1420 1428 2872 2955 3099 3107 3120 3124 3135 3145 3148 3160", "structure_Å": "Hf1 0.00 0.00 4.17; C2 -0.32 0.13 6.59; H3 -0.95 -0.57 7.13; C4 1.08 0.00 6.33; H5 1.70 -0.84 6.62; C6 1.53 1.18 5.65; H7 2.54 1.40 5.33; C8 0.41 2.06 5.56; H9 0.41 3.03 5.07; C10 -0.72 1.42 6.13; H11 -1.73 1.82 6.14; C12 0.69 -2.45 4.29; H13 0.69 -3.06 5.19; C14 -0.46 -2.17 3.50; H15 -1.36 -2.79 3.49; C16 0.04 -1.36 2.33; H17 -0.66 -0.57 1.99; C18 1.44 -0.91 2.71; H19 2.14 -0.29 2.12; C20 1.80 -1.72 3.83; H21 2.77 -1.69 4.33; Cl22 -1.27 1.63 2.69; Cl23 3.69 2.60 2.30; Hf(s) -0.32 -1.71 -0.03; Hf(s) -1.10 1.44 -0.06; Hf(s) 2.05 2.21 -0.04; Hf(s) 5.08 2.95 -0.01"}}, "notes": ["HfCp2Cl2* is taken as it lands from the gas, with no full bond from its Hf to the slab. A form with one may be much lower, and may be the one in which it lands on another face.", "Whatever has over nine atoms other than H is in a wider cell than the rest. Each energy is taken against its own cell's clean slab."], "doubts": ["Some of these results are doubtful; see the notes after them."], "notes_on_the_results": {"doubts": ["On a rigid slab the saddle has no imaginary mode, so its lowest one is left out of the rates."]}, "run_times": ["a search for a fragment's poses with the learned potential PET-MAD (143 atoms): 1,351 s on 16 vCPUs (AMD EPYC).", "a search for a step's saddles with the learned potential PET-MAD (143 atoms): 2,353 s on 16 vCPUs (AMD EPYC).", "a run of our DFT code that needed more memory, 7 runs (120 to 143 atoms): 345 to 5,097 s each on 16 vCPUs (AMD EPYC, Intel Xeon).", "rev-vdW-DF2 search for a saddle and its ends in our DFT code, with the learned potential PET-MAD choosing the steps, 2 runs (143 atoms): 3,956 to 39,126 s each on 32 vCPUs (AMD EPYC, Intel Xeon).", "rev-vdW-DF2 relaxation of a slab in our DFT code (120 atoms): 125 s on 16 vCPUs (AMD EPYC).", "rev-vdW-DF2 single point on a slab in our DFT code, with a search for lower electronic states, 2 runs (120 to 143 atoms): 1,102 to 1,397 s each on 32 vCPUs (Intel Xeon).", "r²SCAN+rVV10 single point on a slab in our DFT code, with a search for lower electronic states, 2 runs (120 to 143 atoms): 590 to 994 s each on 16 vCPUs (AMD EPYC, Intel Xeon).", "optB88-vdW single point on a slab in our DFT code, with a search for lower electronic states, 2 runs (120 to 143 atoms): 262 to 323 s each on 16 vCPUs (Intel Xeon).", "RPBE single point on a slab in our DFT code, with a search for lower electronic states, 2 runs (120 to 143 atoms): 226 to 584 s each on 16 vCPUs (Intel Xeon).", "rev-vdW-DF2 single point on a slab in our DFT code, with a search for lower electronic states (120 atoms): 122 s on 16 vCPUs (AMD EPYC).", "searches for saddles and their ends with a learned potential, and not DFT (143 atoms): 12 s on one shared H100.", "rev-vdW-DF2 search for a saddle and its ends in our DFT code, with the learned potential PET-MAD choosing the steps (143 atoms): 3,837 s on 16 vCPUs (Intel Xeon).", "rev-vdW-DF2 relaxation of a held top in our DFT code, with the learned potential PET-MAD choosing the steps (143 atoms): 465 s on 16 vCPUs (AMD EPYC).", "rev-vdW-DF2 force constants of an adsorbate by finite differences in our DFT code, 4 runs (143 atoms): 1,466 to 6,506 s each on 32 vCPUs (AMD EPYC, Intel Xeon)."]}